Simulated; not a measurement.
{"formula": "Sr2Ge2S5", "space_group": "P2_1/c", "property": "electric field gradients and quadrupole couplings", "method": {"name": "r²SCAN", "program": "dft", "known_error": "In our tests on 74 crystals, 83 quadrupole couplings of various elements lay typically 10% from the measured ones, and within 25% four times in five, though small ones can be far off."}, "notes": ["The gradients are for atoms at rest. Vzz is the tensor's principal value of largest size. A coupling is the size of eQVzz/h, for the isotope's tabulated quadrupole moment Q (Stone, IAEA, INDC(NDS)-0833, 2021). A site's number counts its element's sites in the structure's order.", "The remaining notes are on the crystal's structure and ground state.", "The gap in r²SCAN is typically 20 to 30% too narrow, by our tests."], "caution": "Some of these results are doubtful; see the notes after them.", "structure": {"cell": {"a": 8.154, "b": 11.908, "c": 11.674, "beta": 130.03}, "sites": [["Sr", "4e", 0.0016, 0.1642, 0.4575], ["Sr", "4e", 0.4781, 0.6974, 0.5269], ["Ge", "4e", 0.1528, 0.0521, 0.16], ["Ge", "4e", 0.4812, 0.018, 0.6884], ["S", "4e", 0.0541, 0.2018, 0.2112], ["S", "4e", 0.0903, 0.0882, 0.9401], ["S", "4e", 0.2554, 0.5557, 0.9655], ["S", "4e", 0.3328, 0.512, 0.2916], ["S", "4e", 0.4907, 0.7054, 0.7985]], "relaxed_in": "r²SCAN", "starting_structure": "a guess, made by putting other elements into another crystal's structure, and relaxing or resizing it with learned potentials"}, "values": {"sites": {"Sr1": {"Vzz_1e21_V_per_m2": 5.2, "asymmetry": 0.47, "isotope": "87Sr", "quadrupole_coupling_size_MHz": 38.4, "highest_NQR_line_MHz": 6.28}, "Sr2": {"Vzz_1e21_V_per_m2": -5.15, "asymmetry": 0.99, "isotope": "87Sr", "quadrupole_coupling_size_MHz": 38.0, "highest_NQR_line_MHz": 5.8}, "Ge1": {"Vzz_1e21_V_per_m2": -10.9, "asymmetry": 0.79, "isotope": "73Ge", "quadrupole_coupling_size_MHz": 51.5, "highest_NQR_line_MHz": 8.13}, "Ge2": {"Vzz_1e21_V_per_m2": 3.72, "asymmetry": 0.93, "isotope": "73Ge", "quadrupole_coupling_size_MHz": 17.6, "highest_NQR_line_MHz": 2.72}, "S1": {"Vzz_1e21_V_per_m2": 15.1, "asymmetry": 0.15, "Vzz_axis": "towards a neighbouring Ge", "isotope": "33S", "quadrupole_coupling_size_MHz": 25.3, "highest_NQR_line_MHz": 12.7}, "S2": {"Vzz_1e21_V_per_m2": -14.1, "asymmetry": 0.49, "Vzz_axis": "at 89° to its shortest bond (to Ge)", "isotope": "33S", "quadrupole_coupling_size_MHz": 23.7, "highest_NQR_line_MHz": 12.3}, "S3": {"Vzz_1e21_V_per_m2": 14.4, "asymmetry": 0.25, "Vzz_axis": "towards a neighbouring Ge", "isotope": "33S", "quadrupole_coupling_size_MHz": 24.1, "highest_NQR_line_MHz": 12.2}, "S4": {"Vzz_1e21_V_per_m2": 13.8, "asymmetry": 0.12, "Vzz_axis": "towards a neighbouring Ge", "isotope": "33S", "quadrupole_coupling_size_MHz": 23.2, "highest_NQR_line_MHz": 11.6}, "S5": {"Vzz_1e21_V_per_m2": 13.3, "asymmetry": 0.31, "Vzz_axis": "towards a neighbouring Ge", "isotope": "33S", "quadrupole_coupling_size_MHz": 22.4, "highest_NQR_line_MHz": 11.4}}}, "ground_state": {"method": "r²SCAN", "program": "dft", "energy_above_hull_meV_per_atom": 0, "magnetic_order": "none"}, "notes_on_the_results": {"notes": ["By Löwdin's projections, S1's p orbital along the axis of Vzz holds 1.27 electrons, and the two across it 1.70 each on average; S2's p orbital along the axis of Vzz holds 1.77 electrons, and the two across it 1.39 each on average; S3's p orbital along the axis of Vzz holds 1.29 electrons, and the two across it 1.70 each on average. These counts move charge from anions to cations, so they compare only between sites with like neighbours, and to about 0.03 electron. In our tests such counts followed large changes of a gradient, but not always those of about 10%.", "Where the asymmetry is near 1, Vzz's sign and axis say little."]}, "run_times": {"this_property": ["r²SCAN single point with electric field gradients (36 atoms, 48 k-points): 19 s on 16 vCPUs (AMD EPYC).", "r²SCAN single point (36 atoms, 48 k-points): 37 s on 16 vCPUs (AMD EPYC).", "Together these used 15 vCPU-minutes."]}}